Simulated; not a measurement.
{"formula": "Mn2CrSbO6", "space_group": "P2_1/c", "property": "surface energy and band edges", "of": {"face": "(0 1 0)", "termination": "2 O, with MnO at 0.75 Å beneath it as cut"}, "method": {"name": "r²SCAN+U (U = 1.7 eV on Mn and 1 eV on Cr) on a slab, with HSE06 for the band edges that are marked so", "program": "dft", "known_error": "Magnets with a gap are untested, and on ten faces of other crystals ionisation energies were on average 0.8 eV too low in r²SCAN and 0.4 eV off in HSE06, and up to 1.7 and 1.1 too low. No slab in those tests had a U."}, "notes": ["The slab was started in the crystal's magnetic order, and no other was tried at the face.", "The band edges are the crystal's own, and leave out the face's states in the gap.", "The moments are sizes, for each element's outermost atoms, however deep those lie. Each is within a sphere whose radius is about 0.4 of its atom's shortest bond, so a change in that bond at the face changes the value by that alone.", "The cut breaks 15.1 Mn–O (2.23 to 2.53 Å), 5.0 Cr–O (1.98 Å) and 5.0 Sb–O (1.98 Å) bonds per nm², for the two new faces together.", "With a U, the d or f electrons at a face may have several states, and no other was sought.", "The slab is bare and stoichiometric. A learned potential (PET-OMat) chose its cut and starting positions, from which r²SCAN+U relaxed it, with its middle held. A reconstruction may have been missed.", "The values leave out spin–orbit coupling.", "The remaining notes are on the crystal's structure and ground state.", "In our tests on oxides, the gap in r²SCAN with a U missed measured ones by 0.5 eV on average, and was about as often too wide as too narrow.", "r²SCAN+U can choose the wrong magnetic order, or give one to a crystal that really has none."], "structure": {"cell": {"a": 5.225, "b": 5.375, "c": 9.17, "beta": 124.25}, "sites": [["Mn", "4e", 0.2334, 0.0517, 0.7471], ["Cr", "2a", 0, 0, 0], ["Sb", "2d", 0.5, 0, 0.5], ["O", "4e", 0.1291, 0.1915, 0.4395], ["O", "4e", 0.2472, 0.694, 0.4344], ["O", "4e", 0.3714, 0.0543, 0.2512]], "relaxed_in": "r²SCAN+U (U = 1.7 eV on Mn and 1 eV on Cr)", "starting_structure": "a measured one from the Crystallography Open Database", "slab": {"atoms": 120, "thickness_A": 16.1, "surface_cell": {"a": 9.17, "b": 9.24, "gamma": 69.2}}}, "values": {"surface_energy_J_per_m2": 1.59, "ionisation_energy_eV": 5.59, "electron_affinity_eV": 3.18, "ionisation_energy_hse06_eV": 6.25, "electron_affinity_hse06_eV": 2.71, "gap_at_face_eV": 1.46, "filled_surface_states_above_valence_top_eV": 0.21, "empty_surface_states_below_conduction_bottom_eV": 0.74, "tensile_surface_stress_averaged_over_directions_N_per_m": 1.2, "outer_atoms_move_out_from_slab_middle_A": {"O": {"least": -0.1, "greatest": 0.02}}, "moment_within_spheres_of_topmost_atoms_μB": {"Mn": 4.1, "Cr": 2.29}, "their_moment_within_spheres_in_the_crystal_μB": {"Mn": 4.21, "Cr": 2.43}}, "ground_state": {"method": "r²SCAN+U", "program": "dft", "energy_above_hull_meV_per_atom": 31, "magnetic_order": "antiferromagnetic"}, "run_times": {"this_property": ["The learned potential PET-OMat, first guess at the structure, which DFT may not use (40 atoms): 8 s on 4 vCPUs (AMD EPYC).", "The learned potential PET-OMat, screening and relaxations of candidate slabs, 4 runs: from 2.3 min (at most 96 atoms, 1 face) to 11 min (at most 200 atoms, 10 faces) on 16 vCPUs (AMD EPYC), summing to 21 min.", "r²SCAN+U relaxation in a fixed cell, 8 runs (spin-polarised, cell with vacuum): from 97 s (80 atoms, 4 k-points, 6 steps) to 9.3 min (240 atoms, 3 k-points, 8 steps) on 16 vCPUs (AMD EPYC), summing to 43 min.", "r²SCAN+U single point, 15 runs (spin-polarised): from 21 s (40 atoms, 45 k-points) to 6.0 min (240 atoms, 4 k-points, cell with vacuum) on 16 vCPUs (AMD EPYC), summing to 36 min.", "r²SCAN+U single point (40 atoms, 32 k-points, spin-polarised): 1.7 min on 4 vCPUs (Intel Xeon Platinum 8488C).", "r²SCAN+U single point with band energies, 6 runs (spin-polarised): from 16 s (40 atoms, 16 k-points, bands at 1 k-point) to 22 min (240 atoms, 4 k-points, bands at 13 k-points, cell with vacuum) on 16 vCPUs (AMD EPYC), summing to 61 min.", "HSE06 single point with band energies (40 atoms, 16 k-points, bands at 2 k-points, spin-polarised): 78 s on 32 vCPUs (AMD EPYC).", "HSE06 single point, 2 runs (160 atoms, 3 k-points, spin-polarised, cell with vacuum): 7.1 to 12 min each on 32 vCPUs.", "HSE06 single point, 3 runs (80 atoms, spin-polarised, cell with vacuum): from 5.3 min (4 k-points) to 8.9 min (6 k-points) on 16 vCPUs (AMD EPYC), summing to 22 min.", "r²SCAN+U single point, 2 runs (spin-polarised): 81 s (40 atoms, 32 k-points) and 3.2 min (80 atoms, 8 k-points, cell with vacuum) on 4 vCPUs.", "r²SCAN+U single point (80 atoms, 8 k-points, spin-polarised, cell with vacuum): 79 s on 16 vCPUs (AMD EPYC).", "r²SCAN+U relaxation in a fixed cell, 2 runs (80 atoms, 6 k-points, spin-polarised, cell with vacuum): 1.8 min (5 steps) and 5.8 min (7 steps) on 16 vCPUs (AMD EPYC).", "Together these used 63 vCPU-hours.", "These runs were for 5 cuts of its faces together."]}}